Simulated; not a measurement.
{"material": "amorphous SiO₂/largely crystalline HfO₂ with an oxide layer of 75% Sr and 25% Ta", "family": "dipole layers between amorphous silica and largely crystalline hafnia", "design": {"dopant": "Sr", "codopant": "Ta", "share": 25}, "added_cations_1e14_per_cm2": {"Sr": 5.44, "Ta": 1.81}, "method": "Learned potentials made this structure. NEP89 quenched the two films, and PET-MAD relaxed them, and then, with every mass set to 25 u, melted the middle of the stack at 5000 K, held it at 3200 K for 4.5 ps, cooled it to 1400 K in 9 ps and then to 100 K, and relaxed it. r²SCAN at 500 eV (PAW, Γ point, dipole correction) then relaxed it for up to 12 steps, towards 0.12 eV/Å. Atoms tagged 0 stayed where the potentials put them, and those tagged 2 moved as one body. The undoped stacks' and crystalline oxides' values were calculated beforehand in the DFT code, with the same PAW files. A threshold shift is the vacuum step of a blank, which is the same stack with a layer of HfO₂, less this stack's.", "check_against_measurements": "This method missed its check: for six elements, differences between mean shifts were 0.32 V off, where 0.25 was allowed and predicting no change gives 0.44. That supports a large change's direction, and not its size. The other quantities are unchecked. Measured with Sr alone, in other stacks: the most negative of five caps of unknown dose (Kirsch et al., Applied Physics Letters, 2008), whose shifts were 0.25 to 0.6 V in size (Sivasubramani et al., VLSI Symposium 2007).", "limits": "There is no silicon channel, gate metal or fixed charge, and the layer was put at the interface by hand. The potentials have no explicit long-range electrostatics. PET-MAD's energies favour large dipoles more than r²SCAN's do, so it probably exaggerates differences between layers. The slab's free faces can set its gap. The melt's height is fixed by an assumed volume for each oxide, which the added thickness mostly repeats.", "note": "This is one small glass. Its step scatters from glass to glass by 0.6 to 1.2 V, depending on the layer, so only the mean of many is a prediction. A state's shares are as the DFT code divides it among the atoms, and another division would give other shares.", "zero_of_the_shifts": "The blank only adds HfO₂ to HfO₂, which should shift nothing, yet its vacuum step lies 0.26 ± 0.05 V from that of the stack with no layer, for an unknown cause. So the zero of these shifts is unsure by about that much, and those from the blank were mostly more negative than the measured ones.", "threshold_shift_of_all_cells_V": {"mean": -0.908, "standard_error": 0.078, "cells": 128, "mean_from_the_stack_with_no_layer": -0.643}, "r2SCAN": {"vacuum_step_hafnia_less_silica_eV": -0.275, "slab_gap_eV": 4.034, "highest_filled_state_shares": {"O": 0.95, "Si": 0.0, "Hf": 0.05, "Ta": 0.0, "Sr": 0.0}, "lowest_empty_state_shares": {"O": 0.61, "Si": 0.05, "Hf": 0.1, "Ta": 0.06, "Sr": 0.19}, "threshold_shift_V": -0.676, "largest_force_left_eV_per_angstrom": 0.336, "dopants": {"Sr": {"effective_coordination_number": 4.9, "oxygen_bond_angstrom": 2.529, "share_of_its_oxygens_on_Si": 0.38, "share_of_its_oxygens_on_Hf": 0.54}, "Ta": {"effective_coordination_number": 4.7, "oxygen_bond_angstrom": 1.925, "share_of_its_oxygens_on_Si": 0.3, "share_of_its_oxygens_on_Hf": 0.5}}, "Si_O_Si_bridges": 44, "oxygens_on_one_Si": 8, "O_O_bonds": 0}, "structure_from_the_learned_potentials": {"cell_angstrom": [10.5, 10.5, 29.0], "elements": "O O O O Si O O Si O O O Si O O Si O O Si O O O O O O O O O O Si O Si O Si O O Si O Si O O O O Si O Si O O Si O O Si Si Si O O Si O O O O O Si Si O Si Si O Si Si Si O O O O O O O O O O Hf Hf Hf Hf Hf O Hf O O Hf Hf O O O O O O O O Hf O O O Hf Hf O Hf O O Hf Hf O Hf O O Hf O O O O O O Hf O O Hf Hf Hf O O Hf Hf Hf O Hf O O O O O O O O O Ta O O O Sr Sr O Sr Ta Sr O O O Sr O O O Sr O", "tags": "0100001010110000100011001011011001110111011010101010100011111110001101102121212122212111221212222211221212211112222121111221121121112222111112211111111111111111111", "positions_angstrom": [[1.927, 1.31, 7.535], [8.695, 10.091, 12.446], [3.949, 4.829, 5.764], [0.362, 1.265, 5.414], [1.901, 1.433, 5.902], [4.692, 8.739, 5.28], [0.598, 6.24, 11.89], [2.369, 4.428, 5.894], [10.101, 1.446, 13.948], [0.579, 6.617, 7.338], [8.983, 5.692, 17.196], [0.856, 6.597, 10.312], [9.398, 4.539, 7.115], [5.057, 4.369, 7.965], [8.849, 8.543, 5.96], [2.846, 0.21, 5.388], [2.859, 9.302, 11.175], [0.757, 1.27, 8.652], [10.086, 7.746, 5.239], [2.122, 8.178, 5.759], [2.146, 1.421, 11.692], [8.737, 4.185, 10.395], [7.41, 8.107, 5.327], [7.438, 3.297, 8.34], [5.425, 2.56, 9.974], [5.612, 6.641, 6.574], [4.73, 8.065, 9.572], [7.56, 6.036, 12.098], [5.364, 5.053, 6.534], [10.311, 3.215, 12.06], [3.352, 1.776, 12.801], [6.166, 9.104, 7.398], [8.04, 3.655, 6.863], [0.682, 3.926, 14.292], [0.371, 5.305, 9.456], [8.993, 8.045, 9.15], [9.86, 1.13, 7.847], [1.689, 10.455, 11.223], [4.563, 0.996, 11.952], [0.448, 2.681, 9.48], [2.357, 2.89, 5.341], [9.052, 1.473, 10.61], [9.992, 10.353, 13.437], [6.804, 4.389, 6.053], [9.938, 3.057, 13.616], [1.598, 4.3, 7.35], [8.18, 6.7, 9.568], [5.981, 8.136, 6.09], [6.775, 0.481, 11.098], [1.528, 5.65, 5.139], [5.38, 1.049, 10.574], [9.491, 1.085, 6.26], [6.053, 3.742, 9.078], [8.904, 10.156, 5.808], [3.611, 9.394, 7.586], [0.962, 7.053, 5.821], [3.677, 3.322, 12.937], [0.728, 9.926, 12.444], [8.43, 9.401, 9.863], [1.029, 0.099, 9.745], [10.473, 7.867, 9.822], [8.297, 0.102, 10.935], [7.799, 5.511, 10.625], [8.875, 8.168, 7.534], [4.966, 9.235, 8.477], [0.256, 5.11, 7.853], [6.311, 4.934, 10.161], [9.76, 2.941, 10.574], [3.306, 9.262, 5.986], [3.592, 7.868, 10.735], [4.998, 0.122, 9.316], [8.444, 2.309, 6.04], [2.602, 6.53, 23.799], [2.605, 0.026, 20.192], [2.598, 1.281, 23.802], [4.232, 0.181, 18.073], [6.099, 8.97, 23.857], [9.862, 2.671, 19.776], [4.347, 1.32, 21.847], [2.125, 6.757, 14.388], [9.6, 5.159, 22.327], [4.35, 2.574, 23.431], [0.851, 7.822, 23.429], [9.942, 4.11, 18.266], [7.848, 7.823, 23.429], [4.263, 2.844, 18.014], [1.062, 6.724, 19.679], [9.367, 0.121, 20.171], [7.849, 1.323, 21.846], [0.85, 2.572, 23.43], [0.93, 1.346, 19.595], [2.6, 8.971, 23.861], [1.254, 0.186, 17.96], [0.851, 4.044, 22.041], [0.846, 1.322, 21.845], [2.6, 3.722, 23.859], [9.598, 6.527, 23.799], [7.847, 6.573, 21.844], [5.594, 8.718, 14.998], [2.73, 9.298, 18.528], [6.098, 6.53, 23.799], [9.6, 3.718, 23.852], [1.167, 8.029, 18.157], [2.602, 10.409, 22.332], [7.681, 9.519, 19.307], [6.099, 1.281, 23.802], [6.1, 5.159, 22.328], [5.97, 2.692, 19.848], [9.755, 5.529, 20.091], [7.845, 6.311, 19.609], [4.386, 1.398, 19.672], [7.849, 9.296, 22.041], [6.1, 10.41, 22.331], [9.6, 8.967, 23.852], [6.1, 3.721, 23.856], [7.925, 2.03, 19.867], [4.348, 6.571, 21.842], [9.764, 6.46, 14.569], [4.334, 8.017, 17.795], [1.14, 2.827, 17.996], [6.0, 5.347, 20.252], [4.349, 4.044, 22.042], [4.349, 7.821, 23.429], [7.911, 4.013, 18.961], [2.63, 2.525, 20.03], [7.85, 2.574, 23.43], [5.974, 7.656, 16.644], [5.865, 4.16, 18.378], [4.35, 9.294, 22.042], [2.526, 5.337, 20.255], [2.669, 4.04, 18.697], [4.638, 6.884, 19.642], [9.601, 10.409, 22.329], [0.854, 9.295, 22.043], [2.6, 5.159, 22.329], [7.849, 4.046, 22.04], [6.154, 0.128, 20.25], [7.688, 0.903, 18.278], [4.179, 5.362, 18.285], [8.974, 7.929, 19.192], [1.101, 5.34, 18.175], [9.6, 1.277, 23.802], [0.849, 6.57, 21.845], [2.868, 7.866, 19.994], [8.103, 4.642, 15.819], [4.244, 7.282, 12.064], [3.06, 0.919, 14.16], [9.822, 9.438, 14.705], [7.757, 7.855, 13.632], [9.792, 8.011, 16.744], [7.257, 8.995, 17.296], [5.154, 5.072, 12.488], [0.746, 5.815, 13.749], [3.498, 8.887, 13.831], [6.636, 3.676, 16.474], [2.425, 6.912, 10.115], [9.403, 3.309, 16.498], [6.036, 0.715, 16.562], [6.397, 7.935, 19.869], [7.015, 6.24, 15.318], [8.539, 3.738, 14.071], [1.306, 1.6, 15.95], [6.545, 6.168, 17.981]]}, "structure_after_r2SCAN": {"cell_angstrom": [10.5, 10.5, 29.0], "elements": "O O O O Si O O Si O O O Si O O Si O O Si O O O O O O O O O O Si O Si O Si O O Si O Si O O O O Si O Si O O Si O O Si Si Si O O Si O O O O O Si Si O Si Si O Si Si Si O O O O O O O O O O Hf Hf Hf Hf Hf O Hf O O Hf Hf O O O O O O O O Hf O O O Hf Hf O Hf O O Hf Hf O Hf O O Hf O O O O O O Hf O O Hf Hf Hf O O Hf Hf Hf O Hf O O O O O O O O O Ta O O O Sr Sr O Sr Ta Sr O O O Sr O O O Sr O", "tags": "0100001010110000100011001011011001110111011010101010100011111110001101102121212122212111221212222211221212211112222121111221121121112222111112211111111111111111111", "positions_angstrom": [[1.927, 1.31, 7.535], [8.711, 10.056, 12.457], [3.949, 4.829, 5.764], [0.362, 1.265, 5.414], [1.901, 1.433, 5.902], [4.692, 8.739, 5.28], [0.795, 6.322, 11.838], [2.369, 4.428, 5.894], [10.31, 1.456, 13.689], [0.579, 6.617, 7.338], [9.462, 5.166, 17.1], [0.949, 6.593, 10.246], [9.398, 4.539, 7.115], [5.057, 4.369, 7.965], [8.849, 8.543, 5.96], [2.846, 0.21, 5.388], [2.958, 9.165, 11.105], [0.757, 1.27, 8.652], [10.086, 7.746, 5.239], [2.122, 8.178, 5.759], [2.428, 1.292, 11.64], [8.781, 4.064, 10.395], [7.41, 8.107, 5.327], [7.438, 3.297, 8.34], [5.349, 2.56, 9.922], [5.612, 6.641, 6.574], [4.812, 8.004, 9.498], [7.724, 6.008, 12.027], [5.364, 5.053, 6.534], [10.604, 3.369, 11.995], [3.629, 1.578, 12.78], [6.166, 9.104, 7.398], [8.04, 3.655, 6.863], [0.979, 3.927, 14.227], [0.371, 5.294, 9.454], [9.052, 8.009, 9.141], [9.86, 1.13, 7.847], [1.849, 10.378, 11.138], [4.86, 0.802, 11.949], [0.53, 2.705, 9.422], [2.357, 2.89, 5.341], [9.424, 1.386, 10.768], [10.115, 10.367, 13.292], [6.804, 4.389, 6.053], [10.223, 3.095, 13.557], [1.598, 4.3, 7.35], [8.283, 6.618, 9.502], [5.981, 8.136, 6.09], [7.039, 0.762, 10.81], [1.528, 5.65, 5.139], [5.517, 1.06, 10.51], [9.491, 1.085, 6.26], [6.046, 3.739, 9.083], [8.904, 10.156, 5.808], [3.611, 9.394, 7.586], [0.962, 7.053, 5.821], [4.011, 3.099, 12.994], [0.77, 9.881, 12.254], [8.515, 9.362, 9.889], [1.151, 0.089, 9.685], [10.551, 7.858, 9.766], [8.458, 0.111, 10.917], [7.889, 5.435, 10.572], [8.875, 8.168, 7.534], [4.966, 9.235, 8.477], [0.256, 5.11, 7.853], [6.376, 4.894, 10.176], [9.929, 2.94, 10.603], [3.306, 9.262, 5.986], [3.679, 7.726, 10.64], [5.052, 0.088, 9.327], [8.444, 2.309, 6.04], [3.075, 5.731, 23.428], [3.049, -0.747, 19.82], [3.071, 0.482, 23.431], [4.695, -0.649, 17.73], [6.573, 8.172, 23.486], [10.331, 1.943, 19.455], [4.82, 0.522, 21.476], [2.528, 6.638, 14.292], [10.074, 4.36, 21.956], [4.823, 1.775, 23.06], [1.324, 7.024, 23.058], [10.409, 3.381, 17.94], [8.322, 7.024, 23.058], [4.718, 2.005, 17.683], [1.504, 5.928, 19.323], [9.876, -0.613, 19.796], [8.322, 0.524, 21.476], [1.323, 1.774, 23.059], [1.333, 0.543, 19.254], [3.074, 8.172, 23.49], [1.614, -0.659, 17.603], [1.325, 3.246, 21.67], [1.319, 0.523, 21.474], [3.074, 2.923, 23.488], [10.072, 5.728, 23.428], [8.32, 5.774, 21.474], [5.977, 8.288, 14.881], [3.17, 8.494, 18.197], [6.571, 5.731, 23.428], [10.073, 2.92, 23.482], [1.662, 7.193, 17.802], [3.076, 9.61, 21.961], [8.119, 8.759, 18.98], [6.573, 0.482, 23.431], [6.573, 4.36, 21.957], [6.43, 1.877, 19.531], [10.217, 4.732, 19.732], [8.352, 5.547, 19.131], [4.825, 0.588, 19.321], [8.323, 8.497, 21.67], [6.573, 9.611, 21.961], [10.074, 8.168, 23.482], [6.574, 2.922, 23.485], [8.409, 1.284, 19.529], [4.821, 5.772, 21.471], [10.186, 6.551, 14.492], [4.7, 7.169, 17.489], [1.535, 2.023, 17.65], [6.502, 4.598, 19.84], [4.823, 3.245, 21.671], [4.823, 7.022, 23.058], [8.359, 3.228, 18.55], [3.065, 1.735, 19.674], [8.324, 1.775, 23.059], [6.38, 7.02, 16.401], [6.278, 3.332, 18.077], [4.823, 8.495, 21.672], [3.03, 4.568, 19.886], [3.116, 3.219, 18.343], [5.0, 6.058, 19.334], [10.075, 9.61, 21.959], [1.327, 8.496, 21.672], [3.074, 4.36, 21.958], [8.323, 3.247, 21.669], [6.591, -0.702, 19.885], [8.179, 0.152, 17.943], [4.644, 4.552, 17.971], [9.469, 7.224, 18.982], [1.594, 4.537, 17.84], [10.073, 0.478, 23.431], [1.322, 5.771, 21.474], [3.282, 7.108, 19.699], [8.282, 4.214, 15.831], [4.341, 7.083, 11.932], [3.301, 0.615, 14.055], [10.135, 9.548, 14.648], [8.182, 7.64, 13.616], [10.318, 7.846, 16.604], [7.799, 8.26, 16.965], [5.451, 5.003, 12.771], [1.086, 5.784, 13.658], [3.887, 8.674, 13.717], [6.963, 2.9, 16.158], [2.506, 6.847, 9.93], [9.729, 2.823, 16.124], [6.466, 0.126, 16.223], [6.824, 7.094, 19.267], [7.213, 5.72, 14.944], [8.8, 3.759, 13.93], [1.393, 0.874, 15.642], [7.082, 5.235, 17.383]]}, "run_times": ["melt and quench of 2 cells with the learned potential PET-MAD, 64 runs (163 atoms): 2,571 to 5,003 s each on 4 vCPUs (AMD EPYC, Intel Xeon).", "r²SCAN relaxation, 128 runs (163 atoms): 130 to 856 s each on 16 vCPUs (AMD EPYC, Intel Xeon).", "HSE06 single point, 4 runs (163 atoms): 419 to 709 s each on 16 vCPUs (AMD EPYC, Intel Xeon)."]}